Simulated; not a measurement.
{"formula": "Pt6GaSn", "space_group": "I-42m", "property": "electric field gradients and quadrupole couplings", "method": {"name": "r²SCAN", "program": "dft", "known_error": "These runs use's own PAW data, which differ from the ground state's."}, "notes": ["The gradients are for atoms at rest. Vzz is the tensor's principal value of largest size. A coupling is the size of eQVzz/h, for the isotope's tabulated quadrupole moment Q (Stone, IAEA, INDC(NDS)-0833, 2021). A site's number counts its element's sites in the structure's order.", "Spin–orbit coupling is left out, which can move the gradients at and beside Pt and Sn. In our tests it moved some heavy elements' by next to nothing, and Bi's in Bi₂Se₃ by over half."], "caution": "Some of these results are doubtful; see the notes after them.", "values": {"sites": {"Pt1": {"Vzz_1e21_V_per_m2": -14.3, "asymmetry": 0.5, "Vzz_axis": "along c"}, "Pt2": {"Vzz_1e21_V_per_m2": -14.3, "asymmetry": 0.45, "Vzz_axis": "at right angles to c"}, "Ga": {"Vzz_1e21_V_per_m2": -0.66, "asymmetry": 0.0, "isotope": "69Ga", "quadrupole_coupling_size_MHz": 2.74, "highest_NQR_line_MHz": 1.37}, "Sn": {"Vzz_1e21_V_per_m2": -0.95, "asymmetry": 0.0}}}, "structure": {"cell": {"a": 5.611, "c": 7.947}, "sites": [["Pt", "4c", 0, 0.5, 0], ["Pt", "8i", 0.2357, 0.2357, 0.2473], ["Ga", "2a", 0, 0, 0], ["Sn", "2b", 0, 0, 0.5]], "relaxed_in": "r²SCAN", "starting_structure": "a guess, made by putting other elements into another crystal's structure, and relaxing or resizing it with learned potentials"}, "ground_state": {"method": "r²SCAN", "program": "dft", "energy_above_hull_meV_per_atom": 14, "magnetic_order": "none"}, "notes_on_the_results": {"notes": ["By Löwdin's projections in the DFT code, Pt1's d orbitals hold 9.01 electrons, and dxy + dx²−y² − (dxz + dyz)/2 − dz² is +0.04, with z along the axis of Vzz; Pt2's d orbitals hold 9.01 electrons, and dxy + dx²−y² − (dxz + dyz)/2 − dz² is +0.04, with z along the axis of Vzz. These counts move charge from anions to cations, so they compare only between sites with like neighbours, and to about 0.03 electron. A positive imbalance makes Vzz more positive, but uneven p orbitals, which aren't counted, often outweigh it.", "The gradient at Pt1 and Pt2 is what is left of large parts that cancel.", "At Ga and Sn, a coarser mesh of k-points may change the gradient by up to a quarter, or by 0.04 × 10²¹ V/m² where it is small.", "We haven't compared a gradient at Pt1 and Pt2 with measurement, so the known error doesn't cover it.", "The remaining notes are on the crystal's structure and ground state.", "Another structure of this formula, one from Alexandria in space group P4/mmm, lies 11 meV per atom below the crystal."]}, "run_times": {"this_property": ["r²SCAN single point with electric field gradients (8 atoms, 15×15×15 k-mesh): 4.7 min on 4 vCPUs (Intel Xeon).", "r²SCAN single point with electric field gradients on a coarser k-mesh as a check (8 atoms, 1,600 k-points): 71 s on 4 vCPUs (Intel Xeon).", "r²SCAN single point (8 atoms, 9×9×9 k-mesh): 32 s on 4 vCPUs (AMD EPYC).", "Together these used 26 vCPU-minutes."]}}